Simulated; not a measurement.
{"formula": "CaIn2I4", "space_group": "C2/m", "property": "spin–orbit splittings at the band edges", "method": {"name": "r²SCAN with spin–orbit coupling", "program": "dft", "known_error": "In our tests on 11 semiconductors with no atom heavier than tellurium, r²SCAN's split-off energies were typically 5% under the measured ones (in Carrier and Wei, arXiv:cond-mat/0403409), while its gaps are usually too narrow, and its spin splittings have had only one test against measurement (Sakano et al., arXiv:1205.3005)."}, "notes": ["The bands, and so the gap, were made self-consistent with spin–orbit coupling, with no atom moved.", "The crystal has an inversion, which with time reversal keeps every level twofold, so no band's spins are split.", "Coordinates of k are in the reciprocal axes of the conventional cell.", "The remaining notes are on the crystal's structure and ground state.", "The gap of a halide in r²SCAN+rVV10 is typically 25 to 35% too narrow, by our tests."], "caution": "The crystal's structure or ground state is in some doubt; see the notes after the results.", "values": {"r²SCAN_gap_without_the_coupling_eV": 2.57, "r²SCAN_gap_with_the_coupling_eV": 2.51, "valence_top_at": "Γ", "conduction_bottom_at": "near k = (0.5, 0, −0.54)", "valence_spin_splitting_meV": 0, "valence_spin_splitting_coefficient_α_eV_Å": 0, "conduction_spin_splitting_meV": 0, "conduction_spin_splitting_coefficient_α_eV_Å": 0}, "structure": {"cell": {"a": 14.932, "b": 4.579, "c": 10.129, "beta": 127.13}, "sites": [["Ca", "2a", 0, 0, 0], ["In", "4i", 0.4096, 0, 0.3022], ["I", "4i", 0.0872, 0, 0.3643], ["I", "4i", 0.3301, 0, 0.922]], "relaxed_in": "r²SCAN+rVV10", "starting_structure": "a calculated one from the Alexandria database"}, "ground_state": {"method": "r²SCAN+rVV10", "program": "dft", "energy_above_hull_meV_per_atom": 33, "magnetic_order": "none"}, "notes_on_the_results": {"notes": ["Without the coupling, neither edge is a threefold level that lies clear of the other bands, so no split-off energy is given.", "The remaining notes are on the crystal's structure and ground state.", "The crystal's strongest bonds, judged by their lengths, formed layers before its relaxation, and now form a three-dimensional network."]}, "run_times": {"this_property": ["r²SCAN single point, 2 runs (7 atoms): 11 s (40 k-points) and 25 s (144 k-points) on 4 vCPUs (Intel Xeon).", "r²SCAN single point with band energies, 3 runs (7 atoms, 40 k-points): from 12 s (bands at 10 k-points) to 25 s (bands at 61 k-points) on 4 vCPUs (Intel Xeon), summing to 52 s.", "r²SCAN+SOC single point with band energies (7 atoms, 40 k-points, with a search for the band edges over many further k-points): 15 s on 16 vCPUs (Intel Xeon).", "Together these used 9.9 vCPU-minutes."]}}